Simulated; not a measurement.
{"formula": "CaInSn4", "space_group": "Cmmm", "property": "electric field gradients and quadrupole couplings", "method": {"name": "r²SCAN", "program": "dft", "known_error": "In our tests on 74 crystals, 83 quadrupole couplings of various elements lay typically 10% from the measured ones, and within 25% four times in five, though small ones can be far off."}, "notes": ["The gradients are for atoms at rest. Vzz is the tensor's principal value of largest size. A coupling is the size of eQVzz/h, for the isotope's tabulated quadrupole moment Q (Stone, IAEA, INDC(NDS)-0833, 2021). A site's number counts its element's sites in the structure's order.", "Spin–orbit coupling is left out, which can move the gradients at and beside In and Sn. In our tests it moved some heavy elements' by next to nothing, and Bi's in Bi₂Se₃ by over half.", "The remaining notes are on the crystal's structure and ground state.", "r²SCAN puts grey tin, the reference for Sn, about 0.1 eV per atom too far below white tin, the metal (against the real difference in Mehl et al., arXiv:2010.07168). So a metal's formation energy can be about 0.1 eV too high for each Sn atom, as our fit to measured intermetallics also finds, with a wide scatter. That changes its energy above the hull only where elemental Sn is a competing phase."], "caution": "Some of these results are doubtful; see the notes after them.", "values": {"sites": {"Ca": {"Vzz_1e21_V_per_m2": 0.62, "asymmetry": 0.61, "isotope": "43Ca", "quadrupole_coupling_size_MHz": 0.609, "highest_NQR_line_MHz": 0.125}, "In": {"Vzz_1e21_V_per_m2": 7.2, "asymmetry": 0.57, "Vzz_axis": "along b", "isotope": "115In", "quadrupole_coupling_size_MHz": 134, "highest_NQR_line_MHz": 21.8}, "Sn1": {"Vzz_1e21_V_per_m2": 10.9, "asymmetry": 0.49}, "Sn2": {"Vzz_1e21_V_per_m2": 7.97, "asymmetry": 0.82}}}, "structure": {"cell": {"a": 5.033, "b": 12.241, "c": 5.325}, "sites": [["Ca", "2a", 0, 0, 0], ["In", "2c", 0.5, 0, 0.5], ["Sn", "4i", 0, 0.3175, 0], ["Sn", "4j", 0, 0.1735, 0.5]], "relaxed_in": "r²SCAN", "starting_structure": "a calculated one from the Alexandria database"}, "ground_state": {"method": "r²SCAN", "program": "dft", "energy_above_hull_meV_per_atom": 172, "magnetic_order": "none"}, "notes_on_the_results": {"notes": ["By Löwdin's projections, In's p orbital along the axis of Vzz holds 0.51 electrons, and the two across it 0.66 each on average. These counts move charge from anions to cations, so they compare only between sites with like neighbours, and to about 0.03 electron. In our tests an imbalance of under 0.2 electron followed the gradient poorly.", "At Ca, Sn1 and Sn2, a coarser mesh of k-points may change the gradient by up to a quarter, or by 0.04 × 10²¹ V/m² where it is small.", "Where the asymmetry is near 1, Vzz's sign and axis say little."]}, "run_times": {"this_property": ["r²SCAN single point with electric field gradients, 2 runs (6 atoms): 15 s (1,280 k-points) and 26 s (2,352 k-points) on 16 vCPUs (Intel Xeon).", "r²SCAN single point (6 atoms, 560 k-points): 13 s on 4 vCPUs (AMD EPYC).", "Together these used 12 vCPU-minutes."]}}